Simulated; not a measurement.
{"formula": "KOH", "space_group": "Cmc2_1", "property": "relaxed structure and formation energy", "method": {"name": "r²SCAN", "program": "dft", "known_error": "On oxides and halides in our tests, it missed measured formation enthalpies by 0.07 eV per atom and volumes by 1% on average. Its competing phases and elements may have used any of our builds. Put on one zero, their energies agreed within 0.13 meV per atom in nine of ten, but about one magnetic run in fifty ended in another state."}, "notes": ["A learned potential took the relaxation's first steps, and DFT finished it. No distortion of lower symmetry was looked for, except any that an order of spins or orbitals brings, so the crystal may be unstable against one.", "The hull is built from a list of measured and predicted phases of these elements, in the same method. Most of those were relaxed by a learned potential and then loosely by DFT, which in a few left the potential's cell as it was.", "The formation energy leaves out zero-point energy, which matters with so much hydrogen.", "The formation energy is relative to bcc K, O₂ molecules and H₂ molecules.", "The relaxed crystal is itself among the listed phases, one from the Materials Project.", "The gap in r²SCAN is typically 20 to 30% too narrow, by our tests."], "structure": {"cell": {"a": 3.922, "b": 10.479, "c": 3.966}, "sites": [["K", "4a", 0, 0.1398, 0], ["O", "4a", 0, 0.3945, 0.0205], ["H", "4a", 0, 0.4659, 0.864]], "relaxed_in": "r²SCAN", "before_relaxation": {"source": "a calculated one from the Alexandria database", "space_group": "Cmc2_1", "cell": {"a": 3.997, "b": 10.715, "c": 4.006}, "sites": [["K", "4a", 0, 0.1416, 0], ["O", "4a", 0, 0.3947, 0.0286], ["H", "4a", 0, 0.4652, 0.8701]]}}, "values": {"formation_energy_eV_per_atom": -1.441, "energy_above_hull_meV_per_atom": 0, "cohesive_energy_eV_per_atom": 3.45, "band_gap_eV": 4.56, "gap_is_direct": false, "least_direct_gap_eV": 4.58, "density_g_per_cm3": 2.29, "volume_Å3_per_atom": 13.58, "magnetic_order": "none", "dimensions_of_bonding": 3, "is_polar": true, "nearest_neighbours_Å": {"O–H": 0.97, "K–O": 2.67}, "neighbours": {"K": "7 O (5 at 2.67 to 2.87 and 2 at 3.23 Å)", "O": "1 H at 0.97 Å and 7 K (5 at 2.67 to 2.87 and 2 at 3.23 Å)", "H": "1 O at 0.97 Å, facing 1 O at 2.00 Å (O–H···O 177°)"}, "shortest_distances_of_other_pairs_Å": {"K–K": 3.54}, "lowest_mixture_of_other_formulas": [{"formula": "KOH·H2O", "space_group": "P2_1/c", "share_of_atoms": 0.667, "formation_energy_eV_per_atom": -1.302, "structure_is_from": "the Materials Project"}, {"formula": "K2O", "space_group": "Fm-3m", "share_of_atoms": 0.333, "formation_energy_eV_per_atom": -1.167, "structure_is_from": "the Materials Project"}], "energy_above_that_mixture_meV_per_atom": -184}, "measured": ["Measured on KOH (P21/m): cohesive energy 980.82 kJ/mol, or 3.3885 eV per atom (enthalpy of atomisation at 298 K).", "Measured on KOH (P21/m): cohesive energy 980.82 kJ/mol, or 3.3885 eV per atom (298 K).", "Measured on KOH (α, P21/m): density 2.12 g/cm³ (298 K).", "Measured on KOH (P21/m): density 2.1 g/cm³ (specific gravity).", "Measured on KOH (P21/m): formation enthalpy -424.8 kJ/mol (298 K).", "Measured on KOH (orthorhombic): formation enthalpy -425 kJ/mol.", "Measured on KOH (monoclinic, P21/m): formation enthalpy -424.7 kJ/mol (298.15 K).", "Measured on KHO (P21/c): volume 14.04 Å³/atom (diffraction)."], "notes_on_the_results": {"notes": ["The strongest bonds, judged by their lengths, form a three-dimensional network, which would be layers without the K–O bonds of 3.23 Å or more.", "Another structure of this formula, a measured one (COD 1538672) in space group P2_1/c, is level with the crystal, and has nearly the same volume.", "No moments survive from a start with parallel spins.", "The band gap is indirect, from the zone-boundary point k = (0, 1, 0) to Γ. The least direct gap lies at Γ. Here k is in the reciprocal axes of the conventional cell."]}, "run_times": {"relaxation_and_ground_state": ["The learned potential PET-MAD, first guess at the structure, which DFT may not use (6 atoms): 20 s on 4 vCPUs (Intel Xeon).", "r²SCAN single point, 2 runs (6 atoms): 8 s (480 k-points) and 9 s (120 k-points, spin-polarised) on 4 vCPUs (Intel Xeon).", "r²SCAN relaxation (6 atoms, 120 k-points, 7 steps): 8 s on 4 vCPUs (Intel Xeon).", "r²SCAN single point with band energies, 2 runs (6 atoms, 120 k-points): 4 s (bands at 16 k-points) and 9 s (bands at 148 k-points) on 4 vCPUs (Intel Xeon).", "Together these used 3.9 vCPU-minutes."]}}